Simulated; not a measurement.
{"formula": "RbP5", "space_group": "Pmc2_1", "property": "band gap under pressure", "method": {"name": "r²SCAN+rVV10, from cells of slightly less and more volume with the shape and atoms relaxed, at 0 K", "program": "dft", "known_error": "In our tests of r²SCAN on nine mostly stiff crystals without moments, the gap's dE/d ln V was on average 1.0 eV from the measured one and its dE/dP 7 meV per GPa, though a soft crystal's error per GPa can be many times that."}, "notes": ["The remaining notes are on the crystal's structure and ground state.", "The gap in r²SCAN+rVV10 is typically 20 to 30% too narrow, by our tests."], "caution": "Some of these results are doubtful; see the notes after them.", "structure": {"cell": {"a": 6.547, "b": 7.392, "c": 12.501}, "sites": [["Rb", "2a", 0, 0.0069, 0], ["Rb", "2b", 0.5, 0.1746, 0.1602], ["P", "2a", 0, 0.3518, 0.2105], ["P", "2a", 0, 0.3658, 0.6681], ["P", "2a", 0, 0.3924, 0.3803], ["P", "2b", 0.5, 0.2074, 0.5235], ["P", "2b", 0.5, 0.3728, 0.6688], ["P", "2b", 0.5, 0.3941, 0.392], ["P", "4c", 0.245, 0.4093, 0.9168], ["P", "4c", 0.249, 0.2433, 0.7638]], "relaxed_in": "r²SCAN+rVV10", "starting_structure": "a calculated one from the Open Quantum Materials Database"}, "values": {"gap_slope_with_pressure_meV_per_GPa": -27.6, "gap_slope_with_log_volume_eV": 0.64, "least_direct_gap_slope_with_log_volume_eV": -0.13, "hydrostatic_bulk_modulus_GPa": 23.3}, "ground_state": {"method": "r²SCAN+rVV10", "program": "dft", "energy_above_hull_meV_per_atom": 0, "band_gap_eV": 1.54, "magnetic_order": "none"}, "notes_on_the_results": {"notes": ["With 2% less and more volume (steps of 0.02 in ln V), and the shape and atoms relaxed, the pressure changes by +0.49 and −0.44 GPa, which is a bulk modulus of 23.3 GPa. Each 1% of volume changes a by 0.15%, b by 0.43% and c by 0.42%.", "The r²SCAN+rVV10 gap changes by −13 meV when squeezed and by +13 meV when stretched, so dE/d ln V is 0.64 eV and dE/dP is −27.6 meV per GPa.", "The least direct gap changes by +4 meV when squeezed and by −2 meV when stretched, so its dE/d ln V is −0.13 eV and its dE/dP is 5.5 meV per GPa.", "A slope of under 1 eV in the volume is within the method's error, so even its sign is unsure.", "The remaining notes are on the crystal's structure and ground state.", "Learned potentials relaxed some other structures of this formula and put them higher, and DFT didn't calculate them, so one may still be lower."]}, "run_times": {"this_property": ["r²SCAN+rVV10 relaxation in a fixed cell, 6 runs (24 atoms, 64 k-points): from 23 s (4 steps) to 62 s (6 steps) on 16 vCPUs (Intel Xeon), summing to 4.1 min.", "r²SCAN+rVV10 single point with band energies, 3 runs (24 atoms, 18 k-points, bands at 34 k-points): 14 to 21 s each on 16 vCPUs (Intel Xeon), summing to 51 s.", "Together these used 79 vCPU-minutes."]}}